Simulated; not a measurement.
{"subject": "Diffusion of one S adatom on monolayer 1T-SnS₂", "series": ["Adatoms on monolayer 1T-SnS₂, in which the adatom changes", "S adatoms on free-standing monolayers, in which the monolayer changes"], "substrate": "The cell has Sn₁₆S₃₂ and one adatom, in 14.62 × 14.62 Å at 60°, and is 18.4 Å high. The sheet is free-standing, with no atom held, and its unstrained r²SCAN+rVV10 lattice constant is 3.655 Å. The clean slab was relaxed in each semilocal method, also from one random shake, which found nothing lower by over 0.02 eV.", "method": {"r²SCAN+rVV10": "Plane-wave PAW in the DFT code, with a cutoff of 450 eV (the middle of a smooth one), 2 × 2 k-points centred on Γ, Gaussian smearing of 0.01 eV extrapolated to zero, and a dipole correction. Spin is collinear, with a free moment. Each site and saddle is converged to 0.03 eV/Å on DFT's own forces, and each saddle's DFT curvature along its path is negative or nearly zero, unless a doubt says otherwise. Forces had an SCF tolerance of 1e-6 eV an atom, which is looser than the default. Each energy had the default, and the program's search for lower electronic states.", "rev-vdW-DF2": "Converged in the same way at its own lattice constant (+0.8%), with a cutoff of 420 eV. Its points began at r²SCAN+rVV10's, and it had no search of its own for other sites or paths.", "PBEsol": "Converged in the same way at its own lattice constant (-0.3%), with a cutoff of 420 eV. Its points began at r²SCAN+rVV10's, and it had no search of its own for other sites or paths.", "HSE06+D3(BJ)": "Single points on r²SCAN+rVV10's structures, at 420 eV, with the search for lower electronic states. D3 has its published weights, under which its coefficients can jump along a path, so the barriers are HSE06's without it. Only each route's highest saddle was repeated.", "search": "The learned potential PET-MAD-S v1.6.0 and then PET-OMat-S v1.0.0, corrected to this case's 19 r²SCAN+rVV10 points, proposed the structures. From 8 unlike places it found 2 sites and traced 2 paths between sites. Exchange with the surface's atoms isn't covered. Every energy here is DFT's, but which sites a saddle joins, and the stability of each point in other directions, rest on that corrected potential.", "left_out": "The energies have no zero-point or thermal part, and no spin–orbit coupling. The cell is neutral, and the surface has no defects but those named."}, "known_errors": ["Against 87 measured barriers on flat faces, mostly of metals, r²SCAN+rVV10's median error is 26% (0.08 eV), more often too high than too low, which misses our mark of 20%. Between cases that share an adatom or a substrate and differ by over 0.1 eV, it has the right order in 169 of 186 pairs, with a mean error of 47% of the mean difference. The measurements have errors too, and those of different laboratories sometimes differ severalfold. Only 9 of them aren't on metals (Ge(001), Si(001), TiO2(110), graphene), and there the median error is 31% (0.09 eV), or 26% in PBEsol.", "Against 26 measured adsorption energies of metal atoms, nearly all on metals, r²SCAN+rVV10's median error is 26% (0.53 eV; always guessing the measured median gives 15%), and it binds too strongly in 21. That misses our mark of 10%.", "A harder search from other starts, begun on another potential, was made for 10 random cases of this sort. It changed 1 of 8 barriers by over 0.03 eV (+0.03 eV), and 1 more had a value in only one of the searches. Rearranged structures are only met by chance, and it met one over 0.1 eV below the usual search's lowest in none of those cases. In one its lowest site was 0.4 eV (15%) higher.", "In 5 random cases on sheets, a wider cell changed barriers by a mean of 0.01 eV (2% of their mean size) and at most 0.02 eV, and adsorption energies by a mean of 0.03 eV (1% of their mean size) and at most 0.08 eV. In 1 case the larger cell gave no barrier."], "meanings": "An adsorption energy is from the clean slab and the free atom, and is negative where the atom binds. A barrier for hopping is the highest saddle on the lowest route that was found from the adatom's lowest site to a copy of it, less that site's energy. A structure counts as rearranged, and not as a site, if an atom of the slab has left its place, or if the adatom lies over 2 Å below where it would touch the slab from above (by covalent radii).", "energies_eV": {"barrier for hopping, in the easiest direction": {"r²SCAN+rVV10": 0.759, "rev-vdW-DF2": 0.629, "PBEsol": 0.685, "HSE06": 0.856}, "adsorption energy": {"r²SCAN+rVV10": -1.98, "rev-vdW-DF2": -2.266, "PBEsol": -2.506, "HSE06+D3(BJ)": -2.114}}, "agreement_between_methods": ["The barrier for hopping spans 0.227 eV among these 4 methods, or 31% of their mean size.", "The adsorption energy spans 0.526 eV among these 4 methods, or 24% of their mean size.", "They agree on the sign of each energy that more than one of them gives."], "rates_per_second": {"about": "At 25, 100, 250 and 400 °C, for crossing one copy of that saddle from the site that its barrier counts from, by transition-state theory with no tunnelling or recrossing. The prefactors haven't been checked against measurements, and an error of 0.1 eV in a barrier changes a rate 49-fold at 25 °C and 5.6-fold at 400 °C.", "hopping, in the easiest direction": {"prefactor": "6.2e12, 7.8e12, 1.1e13, 1.4e13 (assumed to be kT/h, so these rates may be tenfold off or more)", "r²SCAN+rVV10": "9.2e-1, 4.4e2, 5.3e5, 2.9e7", "rev-vdW-DF2": "1.4e2, 2.5e4, 9.5e6, 2.7e8", "PBEsol": "1.6e1, 4.4e3, 2.7e6, 1.0e8", "HSE06": "2.1e-2, 2.1e1, 6.2e4, 5.5e6", "fastest_over_slowest": "6.9e3, 1.2e3, 1.5e2, 50"}}, "routes_in_r²SCAN+rVV10": {"barrier for hopping, in the easiest direction": "Routes of this height span the whole plane. On the corrected potential one of them has 3 moves, of 1.3, 1.3 and 1.8 Å, and advances by (-1.8, 3.2) Å. At its highest saddle it is mostly the surface's atoms that move."}, "sites_and_saddles_in_r²SCAN+rVV10": {"lowest site": {"nearest_neighbours_A": "1 S at 1.99, 1 Sn at 2.52", "height_over_the_clean_slab's_outermost_atom_A": 1.01, "most_displaced_atom_of_the_slab": "S, by 0.90 Å, with its neighbours 1 S at 1.99, 2 Sn at 2.59 Å", "adatom's_Bader_charge_e": -0.31, "adatom's_Hirshfeld_moment_muB": 0.0, "highest_filled_and_lowest_empty_level_at_the_sampled_k_points_from_the_vacuum_eV": {"r²SCAN+rVV10": [-6.33, -5.14], "HSE06+D3(BJ)": [-6.64, -4.92]}, "atoms_around_the_adatom_A": "S 0.00 0.00 0.00; S -1.64 0.94 -0.63; Sn 1.09 -0.63 -2.18; S 3.02 0.49 -0.93; S 1.08 -2.87 -0.93; Sn -0.98 2.72 -2.40; Sn -2.85 -0.52 -2.40; S 0.90 3.70 -0.92; S -2.76 -2.64 -0.92; S 0.85 1.46 -3.64; S -0.85 -1.47 -3.64"}, "saddle of the hop": {"energy_over_the_lowest_site_eV": 0.759, "place": "a bond's middle", "nearest_neighbours_A": "1 S at 1.96", "height_over_the_clean_slab's_outermost_atom_A": 1.67, "most_displaced_atom_of_the_slab": "S, by 0.54 Å", "adatom's_Bader_charge_e": -0.17, "adatom's_Hirshfeld_moment_muB": 0.0, "highest_filled_and_lowest_empty_level_at_the_sampled_k_points_from_the_vacuum_eV": {"r²SCAN+rVV10": [-5.81, -5.34], "HSE06+D3(BJ)": [-6.07, -5.16]}, "adatom's_rough_share_of_the_motion_along_the_path": 0.15, "atoms_around_the_adatom_A": "S 0.00 0.00 0.00; S -1.21 0.70 -1.38; S 1.03 -2.64 -1.76; S 2.80 0.43 -1.76; Sn 1.14 -0.66 -3.37; Sn -0.79 2.64 -3.06; Sn -2.68 -0.63 -3.06; S 1.08 3.65 -1.64; S -2.62 -2.76 -1.64"}, "other site 1": {"energy_over_the_lowest_site_eV": 0.007, "place": "the site above S", "nearest_neighbours_A": "1 S at 1.94", "height_over_the_clean_slab's_outermost_atom_A": 1.85, "most_displaced_atom_of_the_slab": "Sn, by 0.10 Å", "adatom's_Bader_charge_e": -0.11, "adatom's_Hirshfeld_moment_muB": 0.0, "highest_filled_and_lowest_empty_level_at_the_sampled_k_points_from_the_vacuum_eV": {"r²SCAN+rVV10": [-6.4, -5.27]}, "atoms_around_the_adatom_A": "S 0.00 0.00 0.00; S 0.00 0.00 -1.94; Sn -1.90 -1.10 -3.37; Sn 0.00 2.19 -3.37; Sn 1.90 -1.10 -3.38; S -1.83 -3.17 -1.85; S -3.67 0.00 -1.85; S 1.83 -3.17 -1.85; S -1.83 3.18 -1.85; S 3.67 0.00 -1.85; S 1.83 3.18 -1.85"}}, "clean_surface": {"band_edges_on_a_Γ_centred_3x3_mesh_from_the_vacuum_eV": {"r²SCAN+rVV10": [-7.12, -5.16], "HSE06+D3(BJ)": [-7.41, -4.94]}, "the_same_at_the_k_points_of_the_adatom's_runs,_which_can_miss_the_edges": {"r²SCAN+rVV10": [-7.12, -5.16], "HSE06+D3(BJ)": [-7.41, -4.94]}}, "free_atom": {"moment_muB": {"r²SCAN+rVV10": 2.0, "rev-vdW-DF2": 2.0, "PBEsol": 2.0, "HSE06+D3(BJ)": 2.0}}, "run_times": ["r²SCAN+rVV10 scan of a sheet's lattice constant in the DFT code (3 atoms): 14 s on 8 vCPUs (AMD EPYC).", "r²SCAN+rVV10 relaxation of a clean slab (48 atoms): 58 s on 16 vCPUs (AMD EPYC).", "search for sites and paths on the learned potential PET-MAD-S v1.6.0 (49 atoms): 91 s on 8 vCPUs (Intel Xeon).", "r²SCAN+rVV10 single points that steer the search in the DFT code, 5 runs (49 atoms): 10 to 18 s each on one H100.", "search for sites and paths on the learned potential PET-OMat-S v1.0.0, corrected to the DFT points so far, 2 runs (49 atoms): 65 to 106 s each on 8 vCPUs (AMD EPYC, Intel Xeon).", "r²SCAN+rVV10 points that settle a minimum, and its search for lower states, in the DFT code, 2 runs (49 atoms): 30 to 32 s each on one H100.", "r²SCAN+rVV10 points that settle a saddle, and its search for lower states, in the DFT code, 2 runs (49 atoms): 27 to 46 s each on one H100.", "r²SCAN+rVV10 single point of a clean slab, with the search for lower states, in the DFT code (48 atoms): 44 s on 16 vCPUs (AMD EPYC).", "r²SCAN+rVV10 states of a free atom in the DFT code (1 atoms): 236 s on 8 vCPUs (AMD EPYC).", "r²SCAN+rVV10 single point of a clean slab, for its band edges, in the DFT code (48 atoms): 8 s on one H200.", "rev-vdW-DF2 scan of a sheet's lattice constant in the DFT code (3 atoms): 21 s on 8 vCPUs (AMD EPYC).", "rev-vdW-DF2 relaxation of a clean slab, 2 runs (48 atoms): 14 to 67 s each on 16 vCPUs (AMD EPYC).", "rev-vdW-DF2 single point of a clean slab, with the search for lower states, in the DFT code (48 atoms): 38 s on 16 vCPUs (AMD EPYC).", "rev-vdW-DF2 states of a free atom in the DFT code (1 atoms): 130 s on 8 vCPUs (AMD EPYC).", "rev-vdW-DF2 points that settle a saddle, and its search for lower states, in the DFT code (49 atoms): 38 s on one H100.", "rev-vdW-DF2 points that settle a minimum, and its search for lower states, in the DFT code, 2 runs (49 atoms): 20 to 26 s each on one H100.", "PBEsol scan of a sheet's lattice constant in the DFT code (3 atoms): 15 s on 8 vCPUs (AMD EPYC).", "PBEsol relaxation of a clean slab, 2 runs (48 atoms): 8 to 37 s each on 16 vCPUs (AMD EPYC).", "PBEsol single point of a clean slab, with the search for lower states, in the DFT code (48 atoms): 32 s on 16 vCPUs (AMD EPYC).", "PBEsol states of a free atom in the DFT code (1 atoms): 37 s on 8 vCPUs (AMD EPYC).", "PBEsol points that settle a saddle, and its search for lower states, in the DFT code (49 atoms): 31 s on one H100.", "PBEsol points that settle a minimum, and its search for lower states, in the DFT code, 2 runs (49 atoms): 24 to 25 s each on one H100.", "HSE06+D3(BJ) single point of a clean slab, with the search for lower states, in the DFT code (48 atoms): 22 s on one H200.", "HSE06+D3(BJ) states of a free atom in the DFT code (1 atoms): 141 s on 8 vCPUs (AMD EPYC 9755).", "HSE06+D3(BJ) single point of a clean slab, for its band edges, in the DFT code (48 atoms): 8 s on one H200.", "HSE06+D3(BJ) single points, with the search for lower states, in the DFT code (49 atoms): 32 s on one H100."]}